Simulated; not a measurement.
{"material": "amorphous As₂₆Ge₂₁Te₄₈S₅", "family": "selector and phase-change alloys", "design": {"base": "Te", "second": "As", "second_percent": 26, "third": "Ge", "third_percent": 21, "fourth": "S", "fourth_percent": 5}, "nominal_atomic_percent": {"As": 26.0, "Ge": 21.0, "S": 5.0, "Te": 48.0}, "method": "One cell of this glass, which learned potentials quenched from the melt and DFT then relaxed. One cell's values scatter about the glass's. The melts were cooled under a load, which was chosen to bring six trial glasses near their measured densities. So fast a quench leaves more disorder than a real glass has, and the composition may really crystallise or unmix. VASP then calculated the cells in r²SCAN+rVV10 at one k-point, without spin. A cell counts as relaxed if no force is over 0.15 eV/Å. A learned potential proposes how the ions follow a strain or a field, and directions in which it slides are pinned. That can leave one cell's modulus a fifth too high. The moduli are Voigt's averages, an upper bound. Neighbours are counted within 0.4 Å of the sum of their covalent radii but not across four-membered rings, and their means are over the atoms. The mean bond length averages each kind of bond's median. The formation energy is from the elements' crystals and molecules, whose runs had their own cutoff and k-meshes, with no correction. The electrons' responses are plain r²SCAN's. The spectrum is of independent electrons on a finer mesh, with the empty bands raised by HSE06's shift. Tauc's line is fitted where α is 100,000 to 400,000 per cm. The index is at 1550 nm, from that spectrum alone. The index leaves out the defects' absorption, below the Tauc gap or under 0.25 eV in r²SCAN. A nearly gapless cell's index can be a fifth from the others'.", "check_against_measurements": {"summary": "Against measurements on chalcogenide films and glasses, this method's mean error, and its root-mean-square error in a change, were: density 3% low and 4% (32 cases, and 1 with no value); Young's modulus 14% low and 20% (32 cases); index 7% high and 11% (18 cases); dielectric constant κ 4% high and 24% (8 cases, and 2 with no value); Tauc gap 22% low and 29% (27 cases). Over amorphous materials of all sorts, they were 1% high and 2% for 50 bond lengths, and 1% high and 13% for 53 coordination numbers. Between like materials the Tauc gap did no better than predicting no change. There were too few cases to judge dielectric constant κ. No formation energy or thermal conductivity was compared.", "properties": {"density": {"bar": "met", "least_change_taken_as_resolved": "10%"}, "Young's modulus": {"bar": "missed, with an error in a change of 20%, against a bar of 13% and 44% for predicting no change", "least_change_taken_as_resolved": "22%"}, "refractive index": {"bar": "missed, with an error in a change of 11%, against a bar of 3.5% and 22% for predicting no change", "least_change_taken_as_resolved": "13%"}, "mean bond length": {"bar": "missed, with an error in a change of 2.7% among films, against a bar of 2% and 22% for predicting no change", "least_change_taken_as_resolved": "4%"}, "mean coordination number": {"bar": "missed, with an error in a change of 13% (15% among films), against a bar of 10% and 69% for predicting no change", "least_change_taken_as_resolved": "17%"}}, "failed": {"Tauc gap, between like materials": "an error in a change of 29%, against a bar of 9% and 24% for predicting no change"}}, "atoms_in_the_cell": {"As": 26, "Ge": 21, "S": 5, "Te": 48}, "density_g_per_cm3": 5.184, "youngs_modulus_gpa": 22.656, "mean_coordination": 2.74, "mean_bond_length_angstrom": 2.601, "formation_energy_ev_per_atom": 0.052, "refractive_index": 4.17, "tauc_gap_ev": 0.63, "bulk_modulus_gpa": 18.861, "shear_modulus_gpa": 8.715, "hse06_gap_between_levels_at_gamma_ev": 0.924, "failures": ["It gave no response to a field. The electrons didn't reach self-consistency."], "structure_from_the_learned_potential": {"cubic_cell_side_angstrom": 14.626, "positions_angstrom": {"As": [[2.092, 7.944, 1.332], [12.586, 2.528, 6.655], [6.717, 4.824, 6.333], [2.108, 5.617, 8.535], [6.14, 0.5, 2.907], [0.232, 11.261, 8.636], [1.118, 12.168, 5.095], [4.504, 9.056, 9.609], [0.716, 8.842, 8.771], [4.106, 4.773, 9.733], [11.432, 13.993, 8.335], [14.365, 5.043, 0.946], [2.607, 11.902, 8.824], [10.069, 10.207, 14.172], [1.125, 3.356, 8.204], [7.554, 10.839, 6.067], [5.655, 10.018, 11.612], [14.147, 11.978, 10.914], [12.469, 3.895, 4.593], [9.691, 10.034, 5.05], [7.989, 3.81, 11.559], [6.117, 12.84, 9.6], [10.291, 11.035, 2.913], [3.759, 4.168, 5.098], [6.556, 4.606, 13.425], [10.03, 8.938, 1.643]], "Ge": [[1.94, 2.723, 5.945], [0.628, 9.972, 4.09], [11.268, 3.434, 1.456], [4.065, 11.033, 2.149], [2.355, 14.34, 8.484], [7.857, 1.662, 6.767], [5.448, 6.807, 10.172], [10.169, 4.193, 12.799], [11.861, 10.561, 6.38], [13.201, 8.501, 10.016], [2.803, 4.667, 2.892], [0.09, 12.491, 1.203], [11.875, 12.244, 10.018], [1.117, 1.486, 11.116], [8.892, 7.62, 5.054], [4.808, 2.929, 12.709], [4.39, 2.177, 0.433], [8.18, 12.13, 2.253], [8.742, 5.138, 7.747], [12.757, 0.982, 13.637], [11.516, 6.54, 12.871]], "S": [[7.736, 3.262, 5.098], [12.981, 2.06, 0.963], [13.776, 4.236, 7.525], [10.817, 2.762, 3.571], [9.504, 3.214, 0.161]], "Te": [[7.485, 8.307, 1.673], [11.854, 13.168, 14.092], [14.484, 0.299, 9.119], [3.136, 9.022, 3.708], [8.338, 6.052, 3.066], [7.696, 10.743, 10.111], [8.982, 14.324, 5.251], [12.18, 6.165, 10.21], [9.95, 2.865, 8.222], [11.638, 2.223, 11.627], [3.615, 1.106, 10.366], [8.089, 6.468, 9.944], [6.192, 11.798, 3.937], [5.634, 3.215, 8.164], [8.63, 0.091, 2.108], [0.75, 0.445, 13.471], [12.626, 13.121, 6.195], [13.612, 8.667, 5.682], [10.646, 6.516, 6.607], [3.107, 0.399, 6.084], [11.943, 5.933, 1.54], [6.085, 3.057, 2.219], [2.268, 13.0, 2.865], [10.194, 12.9, 11.889], [0.601, 6.052, 3.228], [4.893, 14.22, 0.743], [2.048, 2.583, 1.535], [4.285, 6.233, 1.452], [14.185, 9.871, 1.718], [13.51, 9.775, 12.254], [9.032, 13.064, 7.831], [1.704, 12.126, 13.717], [3.181, 11.116, 6.387], [4.659, 12.472, 11.745], [7.617, 11.266, 14.475], [5.48, 6.898, 12.769], [0.601, 6.784, 13.753], [7.617, 0.324, 10.118], [2.958, 6.411, 6.213], [2.231, 8.769, 10.937], [11.144, 9.895, 8.922], [9.436, 8.326, 12.474], [0.201, 3.887, 11.498], [7.155, 1.354, 12.716], [6.691, 8.355, 6.254], [3.307, 9.816, 14.335], [2.594, 5.045, 12.465], [14.453, 1.998, 4.483]]}}, "structure_relaxed_by_dft": {"cubic_cell_side_angstrom": 14.621, "positions_angstrom": {"As": [[2.078, 7.975, 1.341], [12.771, 2.681, 6.487], [6.684, 4.741, 6.309], [2.186, 5.681, 8.518], [6.092, 0.373, 2.864], [0.183, 11.241, 8.65], [1.157, 12.248, 5.078], [4.557, 9.122, 9.583], [0.712, 8.836, 8.773], [4.178, 4.852, 9.698], [11.388, 14.089, 8.565], [14.365, 5.035, 0.927], [2.562, 11.892, 8.85], [10.073, 10.101, 14.237], [1.192, 3.436, 8.206], [7.769, 10.57, 6.144], [5.727, 10.079, 11.631], [14.095, 11.947, 10.976], [12.153, 4.32, 4.709], [9.845, 9.719, 5.076], [7.979, 3.816, 11.573], [6.114, 12.964, 9.521], [10.354, 10.924, 3.018], [3.816, 4.204, 5.061], [6.495, 4.593, 13.427], [9.976, 8.835, 1.721]], "Ge": [[2.019, 2.722, 5.949], [0.613, 10.049, 4.115], [11.183, 3.477, 1.518], [4.185, 11.037, 2.111], [2.293, 14.334, 8.489], [7.897, 1.471, 6.81], [5.58, 6.857, 10.069], [10.16, 4.214, 12.822], [11.885, 10.929, 6.288], [13.177, 8.475, 9.988], [2.817, 4.678, 2.866], [0.151, 12.583, 1.233], [11.817, 12.212, 10.098], [1.081, 1.465, 11.191], [8.76, 7.401, 4.766], [4.791, 2.902, 12.623], [4.306, 2.122, 0.34], [8.247, 12.043, 2.364], [8.734, 4.989, 7.693], [12.664, 0.98, 13.704], [11.505, 6.575, 12.821]], "S": [[7.594, 3.084, 5.136], [12.826, 1.99, 1.107], [13.916, 4.397, 7.428], [10.7, 2.953, 3.681], [9.458, 3.207, 0.162]], "Te": [[7.427, 8.227, 1.699], [11.833, 13.146, 14.139], [14.417, 0.334, 9.16], [3.074, 9.042, 3.699], [8.153, 5.779, 2.828], [7.72, 10.906, 10.103], [9.142, 14.278, 5.219], [12.094, 6.15, 10.131], [9.954, 2.789, 8.264], [11.52, 2.136, 11.656], [3.553, 1.119, 10.39], [8.223, 6.505, 9.813], [6.347, 11.592, 4.121], [5.556, 3.214, 8.191], [8.572, 0.035, 2.038], [0.731, 0.453, 13.6], [12.962, 13.526, 6.555], [13.55, 8.818, 5.705], [10.65, 6.235, 6.338], [3.22, 0.374, 6.14], [11.931, 5.975, 1.483], [5.995, 2.939, 2.183], [2.418, 13.042, 2.897], [10.083, 12.664, 12.012], [0.619, 6.114, 3.189], [4.848, 14.147, 0.656], [1.98, 2.601, 1.501], [4.256, 6.26, 1.383], [14.177, 9.944, 1.732], [13.451, 9.725, 12.265], [9.199, 12.931, 7.678], [1.639, 12.191, 13.669], [3.168, 11.173, 6.414], [4.733, 12.526, 11.716], [7.646, 11.222, 14.556], [5.499, 6.901, 12.689], [0.547, 6.807, 13.724], [7.6, 0.443, 10.012], [2.928, 6.422, 6.152], [2.296, 8.868, 10.916], [11.236, 9.942, 8.78], [9.279, 8.183, 12.638], [0.171, 3.872, 11.523], [7.171, 1.358, 12.661], [6.687, 8.142, 6.234], [3.292, 9.867, 14.361], [2.506, 5.148, 12.454], [14.546, 2.183, 4.45]]}}, "run_times": ["melt and quench on a learned NEP in LAMMPS, and an anneal on PET-MAD-S 1.6, 6 runs (100 atoms): 896 to 1,293 s each on 4 vCPUs (AMD EPYC).", "r²SCAN+rVV10 relaxation in VASP, 6 runs (100 atoms): 661 to 1,878 s each on 16 vCPUs (AMD EPYC, Intel Xeon).", "r²SCAN response to a field in VASP, 3 runs (100 atoms): 1,800 to 4,118 s each on 16 vCPUs (AMD EPYC, Intel Xeon).", "r²SCAN+rVV10 force constants in VASP, 3 runs (100 atoms): 749 to 836 s each on 16 vCPUs (AMD EPYC, Intel Xeon).", "r²SCAN+rVV10 elastic constants in VASP, 6 runs (100 atoms): 884 to 1,396 s each on 16 vCPUs (AMD EPYC).", "HSE06 levels in VASP, 4 runs (100 atoms): 147 to 192 s each on 16 vCPUs (AMD EPYC, Intel Xeon).", "r²SCAN optical spectrum in VASP, 4 runs (100 atoms): 523 to 1,053 s each on 16 vCPUs (AMD EPYC, Intel Xeon).", "r²SCAN response to a field in VASP, with no result: 7,635 s on 16 vCPUs (AMD EPYC)."]}